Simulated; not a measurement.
{"formula": "LaTaO4", "space_group": "Cmc2_1", "property": "point defect", "of": {"defect": "Eu on La's site"}, "method": {"name": "r²SCAN supercell at one k-point, searched from several starting structures in PBEsol, corrected for its size, and set against HSE06's band edges, with the energies of the states that are stable or nearly so from a larger supercell of 120 atoms", "program": "VASP 6.6.1, with our DFT code for the band edges and the permittivity, and pydefect 0.10.1 for the correction", "known_error": "Levels of a 4f shell weren't checked against measurement, but in r²SCAN Eu's lay 1.1 and 2.9 eV nearer the valence band, in two crystals, than an empirical model of spectra puts them; formation energies were 0.5 eV off for Schottky and Frenkel pairs, nearly all in halides, and a like calculation of neutral oxygen vacancies was 0.8 eV off; those tests had no larger supercell."}, "notes": ["Charges from +2 to −2 were calculated, in a supercell of 60 atoms whose images lie 9.5 Å apart. There, at one mean-value k-point, away from Γ, VASP relaxed 28 defect structures with PBEsol, and then, with r²SCAN, the best at each charge that the defect held. A relaxation stops, often at its first step in the second functional, once it is predicted to gain under 4 meV more in the first or 8 meV in the second, and that gain is counted. One that runs out of steps may have up to 50 meV left. The size correction (after Kumagai and Oba) uses a static permittivity of 27 to 67 by axis.", "Where Eu has a partly filled d or f shell, its levels are less sure, since r²SCAN misplaces such a shell. Spin–orbit coupling is left out, though it is strong in the f shell of Eu.", "The remaining notes are on the crystal's structure and ground state.", "In a wide-gap oxide of Ti, V, Nb, Ta, Mo or W, the gap in r²SCAN is typically 0 to 15% below the measured edge of absorption, by our tests."], "caution": "Some of these results are doubtful; see the notes after them.", "values": {"host_band_gap_eV": 4.91, "stable_charges": [0, -1], "transition_levels": [{"charges": "0/-1", "above_valence_band_eV": 3.48, "below_conduction_band_eV": 1.44}], "formation_energy_with_fermi_level_at_valence_band_top_eV": {"0": -0.05, "-1": 3.42, "-2": 8.46}, "formation_energy_with_fermi_level_in_mid_gap_eV": -0.05, "growth_for_these_energies": {"favours_the_defect": "most", "chemical_potentials_from_elements_at_0_K_eV": {"Eu": -6.88, "La": -8.45}, "in_equilibrium_with": ["solid EuTaO₄ from the Materials Project"]}, "unpaired_electrons": {"0": 6, "-1": 7}, "capture_of_a_carrier": {"charge_before": -1, "captures": "hole", "zero_phonon_line_eV": 3.48, "relaxation_energy_eV": 0.67, "mean_phonon_energy_meV": 54, "huang_rhys_factor": 12.4, "classical_barrier_to_nonradiative_capture_eV": 2.94, "emission_peak_if_radiative_eV": 2.81, "emission_width_at_300_K_eV": 0.51}}, "structure": {"cell": {"a": 3.952, "b": 14.707, "c": 5.649}, "sites": [["La", "4a", 0, 0.1712, 0], ["Ta", "4a", 0, 0.4148, 0.0473], ["O", "4a", 0, 0.0865, 0.5801], ["O", "4a", 0, 0.301, 0.2536], ["O", "4a", 0, 0.3367, 0.7804], ["O", "4a", 0, 0.4692, 0.3901]], "relaxed_in": "r²SCAN", "starting_structure": "a measured one from the Crystallography Open Database"}, "ground_state": {"method": "r²SCAN", "program": "our DFT code", "energy_above_hull_meV_per_atom": 0, "magnetic_order": "none"}, "notes_on_the_results": {"notes": ["The perfect crystal gains by a distortion that a defect or a carrier set off in another calculation, so it is probably unstable at 0 K, and these numbers are for the undistorted form.", "Aligned by the mean electrostatic potential, HSE06's valence-band top lies 0.69 eV below r²SCAN's, and its conduction-band bottom 0.35 eV above r²SCAN's, whose gap is 3.87 eV with the supercell's settings. These values leave out spin–orbit coupling, which narrows the ground state's gap by 0.05 eV. Unless it is said below, a deep level stays put while those edges move, so its depth changes by that edge's shift.", "With r²SCAN, VASP also relaxed the states that are stable or nearly so in a larger supercell, of 120 atoms whose images lie 12.3 Å apart, and corrected them likewise. That changed their energies by −0.17 eV at 0, 0.00 eV at −1 and +0.05 eV at −2. The results include those changes, while the structures, the relaxation that follows a capture and any other state's energy are the first cell's. Counting from the valence-band top, the first cell alone gave (0/−1) at 3.30 eV. A still larger cell might move (0/−1) and the formation energy by up to as much again, either way.", "At a charge of 0, with six unpaired electrons and 97% of the atoms' spin on one Eu, it has 7 O at 2.28 to 2.60 Å, where La had 7 O at 2.39 to 2.73 Å. At a charge of −1, with seven unpaired electrons and 96% of the atoms' spin on one Eu, it has 7 O at 2.39 to 2.70 Å, where La had 7 O at 2.39 to 2.73 Å.", "At a charge of −1 the defect can capture a hole from the valence-band top, which frees 3.48 eV. The atoms then move, by 2.4 amu^½ Å in mass-weighted distance, and give 0.67 eV to phonons, so the emission peaks at 2.81 eV. Of that relaxation, 0.35 eV is the correction for the cell's size, mostly for the ions' polarisation beyond it. The motion and its forces are only those within the cell. By the forces that set off that motion, the phonons' mean energy is 54 meV, and so the Huang–Rhys factor is 12. That makes the band 0.45 eV wide at half its height in the cold, and 0.51 eV at 300 K. The two states' parabolas cross 2.9 eV up, which is the classical barrier to capture without light. Any error in HSE06's gap passes into these energies. Stiff modes rule the phonons' mean energy, so the Huang–Rhys factor is a lower bound. This isn't the light of a transition within Eu's own d or f shells, which wasn't calculated. The hole is taken from its band's edge, though by this method it first traps itself in this crystal, by 0.67 eV, which would lower the zero-phonon line by as much. In our tests in GaN, this method's emission peaks were 0.15 to 0.9 eV too low.", "O₂ is taken as no richer than at 1000 K and 1 bar, and all else is at 0 K. With the Fermi level less than 1.49 eV below the conduction-band bottom its energy is below zero, so it would form until it had pushed the Fermi level back. When neutral it costs about nothing, so it mixes freely with the host.", "At a charge of −2, where it isn't stable, the last carriers may be the band's own, which only so small a cell holds near the defect. Each charge's spin was set by Hund's rule. An electron that might trap itself beside it wasn't sought. Only the nearest neighbours are listed, so longer bonds may be left out. In such a compound of Ta, HSE06's gap may be too wide as well as too narrow, and the levels' depths err with it. The edges' error also passes into the formation energies of charged states, and of those with a shallow or localised carrier.", "Another form of this crystal is 5 meV per atom lower, so this one may be unstable to a distortion that this supercell can't hold."]}, "run_times": {"this_property": ["Our DFT code, HSE06 single point with band energies (12 atoms, 36 k-points, bands at 6 k-points): 65 s on 16 vCPUs (AMD EPYC).", "Our DFT code, r²SCAN single point with band energies (12 atoms, 135 k-points, bands at 4 k-points): 10 s on 4 vCPUs (AMD EPYC).", "Our DFT code, r²SCAN DFPT Γ-point phonons, permittivity and Born charges with their ground state (12 atoms, 48 k-points, further k-points of its own for the field's response): 23 s on 16 vCPUs (AMD EPYC).", "pydefect, finite-size charge corrections, 35 runs: 2 to 7 s each on 4 vCPUs, summing to 88 s.", "Its runs, timed or not, include those on the perfect crystal, and any on an element, but not those behind its hull of competing phases."]}}